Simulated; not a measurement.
{"what": "The passage of one Fe atom through monolayer 1T-ZrS₂ with one S vacancy in the upper face.", "series": ["Metals through monolayer 1T-ZrS₂ with one S vacancy in the upper face (the metal changes)", "Fe through openings in monolayer 1T-ZrS₂ (the opening changes)", "Fe through sheets with one chalcogen vacancy in the upper face (the sheet changes)"], "method": "Plane-wave PAW DFT in our DFT code, with a smooth cutoff about 510 eV, Gaussian smearing of 0.01 eV, a dipole correction and a search for lower electronic states at each minimum and top. Structures, and every value that names no other method, are from r²SCAN+rVV10 on Γ alone, at its own lattice constant. The values of HSE06+rVV10, rev-vdW-DF2, RPBE are single points at those structures, and not their own minima or saddles. HSE06's rVV10 has our DFT code's own fitted damping. RPBE has no dispersion. Each value under energies includes the change that r²SCAN+rVV10 gave on a Γ-centred 3×3 k-mesh. The periodic cell is neutral, with one guest, and the sheet free-standing, with no substrate, metal film or field. Energies are static, with no zero-point or thermal terms, and with collinear spin and no spin–orbit coupling.", "search": "The learned potential PET-MAD-S 1.6 proposed the structures: it dropped the atom on up to ten spots of each face (or of one, where they're alike) and put it at 16 random places in the sheet, all within 2.7 Å of the defect's middle, and relaxed 15 ways through, of which 3 had their minima relaxed in DFT. The minima and tops given here were then relaxed in r²SCAN+rVV10, with every atom free and the cell fixed, the tops by a climbing elastic band. The atom was also dropped into the widest channel in r²SCAN+rVV10 itself. The path is the lowest over all those hops, which may be joined through copies by symmetry. Hops that looked far lower than the highest weren't climbed. No path was tried on which the atom stays behind in place of one of the sheet's, so a lower route may exist.", "lab_check": "The barriers are unchecked, as we found no measured one for a metal's passage through a known opening. Against related measurements, mostly on supported sheets or bulk crystals, r²SCAN+rVV10 missed two of our marks. Taking a top under the free atom's energy plus 0.3 eV as passable, it gave 4 of 5 reported outcomes (3 of them inferred with DFT's help), but not the only one that was blocked, Au at bilayer silica. For K on graphene it gave a binding 46% (0.46 eV) stronger, and a height just over 7% lower, than those on graphite, against marks of 25% and 7%. It met our marks on 6 bond lengths in graphene's holes (1.2% off on average; 4 are EXAFS fits of N-doped carbon powders) and on adatoms' sites and magnetism (5 of 6 right, but not Co's site).", "known_errors": "The search can miss a lower path or minimum. A second one, with other random starts and twice the effort, moved 5 of 58 random cases' barriers by over 0.1 eV: one down by 0.4 eV (53%), and four up by 8 to 14%. Another learned potential led DFT to a barrier over 0.1 eV lower in 2 of 27 (by 4 to 5%), and to such a deeper minimum in 1 of 28 (by 7% of its binding). Cells about twice as large moved 10 barriers by 0.05 eV on average (1.5% of their mean, but 45% of the smallest), and their binding energies by up to 7%, though the cases that depend most on the k-mesh weren't among them. In 4 cases VASP, on the same structures, differed by up to 0.02 eV in the barrier (at most 8%) and up to 0.13 eV in the binding energy (29% of that one).", "definitions": "A minimum counts if the guest has pulled none of the sheet's atoms from its place and lies within 3.5 Å of the defect's axis, or else only where no other was found. A landing is the lowest such one that an atom dropped from that side relaxed into, which can lie within the sheet, or at which the proposed paths stopped at over 1.9 Å from the middle on that side, if the way from there has the same top. A barrier is the path's top over that landing, so it leaves out the energy to get away again afterwards. The binding energy is the free atom's and the empty sheet's, less that of the deepest minimum that counts, which needn't lie on the path. A height is over the sheet's middle plane, as that lies about the atom. The solid metal is bcc Fe.", "empty_sheet": {"cell": "Zr16S31", "unstrained_lattice_constant_A": 3.678, "faces_are_alike": false, "widest_straight_channel_radius_to_the_nuclei_A": 2.06, "cell_moment_muB": {"r²SCAN+rVV10": 0.0, "HSE06+rVV10": 0.0, "rev-vdW-DF2": 0.0, "RPBE": 0.0}, "highest_filled_and_lowest_empty_level_from_the_upper_vacuum_eV": {"r²SCAN+rVV10": [-5.3, -5.15], "HSE06+rVV10": [-5.33, -5.0]}, "about": "This is the lowest form that was found from starts near the plain cut. One whose atoms have hopped to other sites could be lower.", "largest_move_as_the_opening_relaxed_A": 0.44}, "free_atom_moment_muB": {"r²SCAN+rVV10": 4.0, "HSE06+rVV10": 4.0, "rev-vdW-DF2": 4.0, "RPBE": 4.0}, "energies": {"barrier_from_above_eV": {"r²SCAN+rVV10": 1.35, "HSE06+rVV10": 1.62, "rev-vdW-DF2": 1.15, "RPBE": 1.31}, "barrier_from_below_eV": {"r²SCAN+rVV10": 2.01, "HSE06+rVV10": 1.9, "rev-vdW-DF2": 1.99, "RPBE": 2.18}, "binding_energy_eV": {"r²SCAN+rVV10": 4.09, "HSE06+rVV10": 3.11, "rev-vdW-DF2": 4.27, "RPBE": 3.59}, "top_over_the_free_atom_eV": {"r²SCAN+rVV10": -2.09, "HSE06+rVV10": -1.21, "rev-vdW-DF2": -2.28, "RPBE": -1.41}, "deepest_minimum_over_the_solid_metal_eV": {"r²SCAN+rVV10": 0.79}, "top_over_the_solid_metal_eV": {"r²SCAN+rVV10": 2.8}, "deepest_minimum_over_an_adatom_on_the_perfect_sheet_eV": {"r²SCAN+rVV10": -0.12, "HSE06+rVV10": -0.06, "rev-vdW-DF2": -0.04, "RPBE": -0.01}, "top_over_an_adatom_on_the_perfect_sheet_eV": {"r²SCAN+rVV10": 1.88, "HSE06+rVV10": 1.84, "rev-vdW-DF2": 1.95, "RPBE": 2.17}}, "agreement": {"barrier_from_above": "The 4 functionals span 0.47 eV (35% of r²SCAN+rVV10's value), and agree on the sign.", "binding_energy": "The 4 functionals span 1.16 eV (28% of r²SCAN+rVV10's value), and agree on the sign.", "top_over_the_free_atom": "The 4 functionals span 1.07 eV (51% of r²SCAN+rVV10's value), and agree on the sign."}, "rates": {"about": "log₁₀ of the passages a second of an atom at the upper landing, by Arrhenius's law with an assumed, and not calculated, attempt frequency of 10¹³ per second. It leaves out getting away on the far side, and the atom's leaving by easier ways.", "at_100_C": {"r²SCAN+rVV10": -5.2, "HSE06+rVV10": -8.9, "rev-vdW-DF2": -2.5, "RPBE": -4.7, "spread_in_decades": 6.3}, "at_400_C": {"r²SCAN+rVV10": 2.9, "HSE06+rVV10": 0.9, "rev-vdW-DF2": 4.4, "RPBE": 3.2, "spread_in_decades": 3.5}}, "landing_from_above": {"height_A": 1.27, "nearest_neighbours_A": {"S": [2.29, 2.29], "Zr": [2.72, 2.72, 2.79]}, "guest_hirshfeld_moment_muB": 2.99, "guest_bader_charge_e": 0.22, "largest_move_of_a_sheet_atom_A": 0.22, "cell_moment_muB": {"r²SCAN+rVV10": 2.0, "HSE06+rVV10": 2.0, "rev-vdW-DF2": 2.0, "RPBE": 2.0}, "highest_filled_and_lowest_empty_level_from_the_upper_vacuum_eV": {"r²SCAN+rVV10": [-5.25, -5.12], "HSE06+rVV10": [-5.27, -4.97]}}, "landing_from_below": {"height_A": -1.57, "nearest_neighbours_A": {"S": [2.2, 2.2, 2.2], "Zr": [2.78, 2.78, 2.78]}, "guest_hirshfeld_moment_muB": 2.36, "guest_bader_charge_e": 0.38, "largest_move_of_a_sheet_atom_A": 0.19, "cell_moment_muB": {"r²SCAN+rVV10": 2.0, "HSE06+rVV10": 2.0, "rev-vdW-DF2": 2.0, "RPBE": 2.0}, "highest_filled_and_lowest_empty_level_from_the_upper_vacuum_eV": {"r²SCAN+rVV10": [-5.33, -5.18], "HSE06+rVV10": [-5.36, -5.03]}}, "top_of_the_path": {"height_A": 0.02, "nearest_neighbours_A": {"S": [2.44, 2.44, 2.44], "Zr": [2.5, 2.5, 2.5]}, "guest_hirshfeld_moment_muB": 2.55, "guest_bader_charge_e": 0.0, "largest_move_of_a_sheet_atom_A": 0.17, "cell_moment_muB": {"r²SCAN+rVV10": 2.0, "HSE06+rVV10": 2.0, "rev-vdW-DF2": 2.0, "RPBE": 2.0}, "about_the_moments": "On the finer k-mesh r²SCAN+rVV10 gives the cell 2.22 μB, so these moments, and the splitting of any levels, come partly from the coarser one.", "highest_filled_and_lowest_empty_level_from_the_upper_vacuum_eV": {"r²SCAN+rVV10": [-5.4, -5.26], "HSE06+rVV10": [-5.47, -5.11]}, "energy_of_bending_the_sheet_alone_eV": 0.3}, "path": {"about": "From above to below, in r²SCAN+rVV10, without the finer mesh. Energies count from the landing from above, and the images' include the smearing's entropy.", "steps": [{"minimum_eV": 0.0, "height_A": 1.27, "nearest_neighbours_A": {"S": [2.29, 2.29], "Zr": [2.72, 2.72, 2.79]}}, {"hop": "climbed", "top_eV": 1.45, "images_height_A": [1.27, 1.87, 1.79, 1.89, 1.78, 1.63, 0.02, -1.57], "images_eV": [0.0, 0.39, 0.15, 0.37, 0.15, 0.67, 1.45, -0.67], "images_cell_moment_muB": [2.0, 2.0, 2.0, 2.0, 2.0, 2.0, 2.0, 2.0], "its_dips_relaxed": [{"minimum_eV": 0.05, "height_A": 1.83, "nearest_neighbours_A": {"S": [2.29, 2.29], "Zr": [2.75, 2.75, 2.98]}}, {"minimum_eV": 0.05, "height_A": 1.83, "nearest_neighbours_A": {"S": [2.29, 2.29], "Zr": [2.75, 2.75, 2.97]}}]}, {"minimum_eV": -0.67, "height_A": -1.57, "nearest_neighbours_A": {"S": [2.2, 2.2, 2.2], "Zr": [2.78, 2.78, 2.78]}}], "crosses_this_far_from_the_axis_A": 0.0, "higher_paths_tops_eV": [2.07]}, "structures": {"about": "Cartesian positions in Å, from r²SCAN+rVV10, of the guest and of 24 of the sheet's atoms about its way.", "cell": [[14.714, 0.0, 0.0], [-7.357, 12.742, 0.0], [0.0, 0.0, 17.0]], "empty": ["Zr -2.12 1.22 -0.30", "S -1.79 -1.03 -1.42", "S -1.84 3.08 1.37", "S -3.85 2.22 -1.59", "Zr 0.00 -2.44 -0.30", "S 1.75 -3.13 1.37", "S 0.00 -4.44 -1.59", "Zr 2.12 1.22 -0.30", "S 3.59 0.05 1.37", "S 1.79 -1.03 -1.42", "Zr 0.00 4.25 0.01", "S 1.84 3.08 1.37", "S 0.00 2.06 -1.42", "S -1.85 5.32 -1.41", "Zr 3.68 -2.12 0.01", "S 3.68 -4.26 -1.41", "S 5.53 -1.05 -1.41", "S 3.85 2.22 -1.59", "S 1.85 5.32 -1.41", "S -3.59 0.05 1.37", "S -5.53 -1.05 -1.41", "Zr -3.68 -2.12 0.01", "S -1.75 -3.13 1.37", "S -3.68 -4.26 -1.41"], "landing_from_above": ["Fe 1.54 -0.89 1.19", "Zr -1.96 1.13 -0.19", "S -1.91 -1.03 -1.56", "S -1.77 3.08 1.41", "S -3.76 2.17 -1.43", "Zr -0.13 -2.31 -0.41", "S 1.71 -3.16 1.41", "S 0.00 -4.48 -1.58", "Zr 1.94 1.27 -0.41", "S 3.59 0.10 1.41", "S 1.86 -1.08 -1.39", "Zr 0.00 4.29 -0.01", "S 1.82 3.08 1.34", "S -0.06 2.17 -1.56", "S -1.89 5.32 -1.39", "Zr 3.74 -2.16 0.05", "S 3.69 -4.26 -1.40", "S 5.53 -1.06 -1.40", "S 3.88 2.24 -1.58", "S 1.86 5.32 -1.43", "S -3.56 0.00 1.41", "S -5.55 -1.02 -1.39", "Zr -3.71 -2.14 -0.01", "S -1.76 -3.11 1.34", "S -3.67 -4.27 -1.43"], "landing_from_below": ["Fe 0.00 0.00 -1.70", "Zr -2.06 1.19 -0.25", "S -1.90 -1.10 -1.55", "S -1.83 3.09 1.39", "S -3.79 2.19 -1.57", "Zr 0.00 -2.38 -0.25", "S 1.76 -3.13 1.39", "S 0.00 -4.38 -1.57", "Zr 2.06 1.19 -0.25", "S 3.59 0.04 1.39", "S 1.90 -1.10 -1.55", "Zr 0.00 4.26 0.04", "S 1.83 3.09 1.39", "S 0.00 2.20 -1.55", "S -1.85 5.32 -1.40", "Zr 3.69 -2.13 0.04", "S 3.69 -4.26 -1.40", "S 5.54 -1.06 -1.40", "S 3.80 2.19 -1.57", "S 1.85 5.32 -1.40", "S -3.59 0.04 1.39", "S -5.54 -1.06 -1.40", "Zr -3.69 -2.13 0.03", "S -1.76 -3.13 1.39", "S -3.69 -4.26 -1.40"], "top_of_the_path": ["Fe 0.00 0.00 0.01", "Zr -2.16 1.25 -0.14", "S -1.75 -1.01 -1.35", "S -1.87 3.19 1.44", "S -3.87 2.23 -1.57", "Zr 0.00 -2.50 -0.13", "S 1.82 -3.21 1.44", "S 0.00 -4.46 -1.57", "Zr 2.16 1.25 -0.14", "S 3.70 0.03 1.44", "S 1.75 -1.01 -1.35", "Zr 0.00 4.24 0.02", "S 1.87 3.19 1.44", "S 0.00 2.02 -1.35", "S -1.84 5.30 -1.43", "Zr 3.67 -2.12 0.02", "S 3.67 -4.24 -1.43", "S 5.51 -1.06 -1.43", "S 3.87 2.23 -1.57", "S 1.84 5.30 -1.43", "S -3.70 0.03 1.44", "S -5.51 -1.06 -1.43", "Zr -3.67 -2.12 0.02", "S -1.82 -3.21 1.44", "S -3.67 -4.24 -1.43"]}, "run_times": ["relaxation with r²SCAN+rVV10 in our DFT code (3 atoms): 7 s on 8 vCPUs (AMD EPYC).", "starting structures, relaxed by the learned potential PET-MAD-S 1.6 (47 atoms): 32 s on 4 vCPUs (AMD EPYC).", "r²SCAN+rVV10 relaxations in our DFT code, with searches for lower electronic states, 28 runs (47 to 48 atoms): 45 to 945 s each on 16 vCPUs (AMD EPYC, AMD EPYC 9755, Intel Xeon).", "a search for resting places and paths, by the learned potential PET-MAD-S 1.6 (48 atoms): 593 s on 8 vCPUs (Intel Xeon).", "r²SCAN+rVV10 climbing elastic band in our DFT code, with a search for lower electronic states at its top, 4 runs (48 atoms): 762 to 3,544 s each on 16 vCPUs (AMD EPYC, Intel Xeon).", "single points in our DFT code, with searches for lower electronic states, by r²SCAN+rVV10, rev-vdW-DF2, RPBE, 5 runs (1 to 48 atoms): 396 to 1,568 s each on 16 vCPUs (AMD EPYC, Intel Xeon).", "HSE06+rVV10 single point in our DFT code, started from r²SCAN+rVV10's, with searches for lower electronic states, 3 runs (48 atoms): 27 to 32 s each on one H100.", "single points in our DFT code, with searches for lower electronic states, by r²SCAN+rVV10 (47 atoms): 96 s on 16 vCPUs (Intel Xeon).", "HSE06+rVV10 single point in our DFT code, started from r²SCAN+rVV10's, with searches for lower electronic states (1 atoms): 28 s on one H200.", "HSE06+rVV10 single point in our DFT code, started from r²SCAN+rVV10's, with searches for lower electronic states (47 atoms): 931 s on 16 vCPUs (AMD EPYC).", "r²SCAN+rVV10 relaxation of the solid metal in our DFT code (1 atoms): 9 s on 8 vCPUs (AMD EPYC)."]}